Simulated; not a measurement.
{"formula": "C24H22O4", "space_group": "P-1", "property": "refractive index and optical absorption", "method": {"name": "r²SCAN+rVV10 by independent particles, moved to HSE06's gap, without excitons, local fields, phonons or spin–orbit coupling", "program": "dft", "known_error": "In our tests on three crystals of molecules or rare-gas atoms the refractive index was 6 to 9% too high, partly because their relaxed cells are denser than the measured ones."}, "notes": ["Local fields, which are strong in a molecule or a molecular ion, would lower the index most along its bonds, and can halve the birefringence, though they hardly changed a carbonate's.", "The onsets rest on HSE06's gap, which is too narrow in such crystals, and leave out excitons, which lower a real edge and so take back much of that error, or reverse it. In our two tests, that gap lay 0.3 and 0.4 eV above the measured edge of absorption.", "Coordinates of k are in the reciprocal axes of the conventional cell.", "The remaining notes are on the crystal's structure and ground state.", "In a crystal of molecules, the gap in r²SCAN+rVV10 was typically 35 to 45% narrower than by G₀W₀ in our tests."], "values": {"refractive_index_at_long_wavelengths": 1.81, "electronic_permittivity": 3.29, "refractive_index_at_589_nm": 1.87, "refractive_index_at_589_nm_by_polarisation": {"at 25° from a": 1.64, "at 39° from c": 1.82, "nearly perpendicular to the ac plane": 2.13}, "birefringence_at_long_wavelengths": 0.409, "birefringence_at_589_nm": 0.487, "abbe_number": 18, "onset_of_direct_absorption_at_1_per_μm_eV": 4.07, "onset_above_band_gap_eV": 0.04, "onset_of_direct_absorption_at_10_per_μm_eV": 4.2, "direct_absorption_at_589_nm_per_μm": 0, "efficiency_of_an_ideal_solar_cell_0.5_μm_thick_by_direct_absorption_percent": 0.0}, "structure": {"cell": {"a": 8.063, "b": 8.08, "c": 8.278, "alpha": 116.36, "beta": 106.44, "gamma": 99.76}, "sites": [["C", "2i", 0.0107, 0.0218, 0.2342], ["C", "2i", 0.0571, 0.3258, 0.8359], ["C", "2i", 0.0569, 0.885, 0.2814], ["C", "2i", 0.1126, 0.2214, 0.3555], ["C", "2i", 0.2128, 0.9535, 0.4532], ["C", "2i", 0.2305, 0.3964, 1.0128], ["C", "2i", 0.2642, 0.2869, 0.5298], ["C", "2i", 0.3173, 0.6248, 0.6311], ["C", "2i", 0.3159, 0.1504, 0.5753], ["C", "2i", 0.3564, 0.8557, 0.9746], ["C", "2i", 0.4133, 0.8188, 0.8215], ["C", "2i", 0.4426, 0.0356, 0.1515], ["H", "2i", 0.1086, 0.0259, 0.8978], ["H", "2i", 0.0726, 0.3233, 0.3145], ["H", "2i", 0.1681, 0.588, 0.5822], ["H", "2i", 0.2097, 0.3406, 0.1063], ["H", "2i", 0.2491, 0.8481, 0.4902], ["H", "2i", 0.2427, 0.7429, 0.9528], ["H", "2i", 0.2825, 0.5561, 0.0991], ["H", "2i", 0.3347, 0.3449, 0.9649], ["H", "2i", 0.3552, 0.6256, 0.5143], ["H", "2i", 0.3973, 0.0629, 0.2697], ["H", "2i", 0.4352, 0.2031, 0.7092], ["O", "2i", 0.014, 0.4396, 0.7853], ["O", "2i", 0.3688, 0.4768, 0.6641]], "relaxed_in": "r²SCAN+rVV10", "starting_structure": "a measured one from the Crystallography Open Database"}, "ground_state": {"method": "r²SCAN+rVV10", "program": "dft", "energy_above_hull_meV_per_atom": 185, "magnetic_order": "none"}, "notes_on_the_results": {"notes": ["Every transition is moved up by 0.83 eV, which makes the least direct gap 4.06 eV, as in HSE06. The band gap in HSE06 is 4.02 eV, and without phonons nothing is absorbed between the two.", "The transition across r²SCAN+rVV10's least direct gap, at a point near k = (0.16, −0.49, 0.05), is weak: its Kane energy 2|p|²/m is 0.12 eV, as a mean over polarisations. The first transition at that point whose mean Kane energy is 1 eV or more lies 0.46 eV higher.", "Some polarisation reaches 1 per μm at 4.06 eV, and at 4.51 eV all of them do, a spread of 0.45 eV. The first polarisation lies at 45° from b and the last at 9° from a, 90° apart.", "Up to 11 eV, the mean ε₂, smoothed by 0.1 eV, has peaks of 6.2 at 4.5 eV, 4.7 at 6.2 eV and 1.6 at 7.7 eV."]}, "run_times": {"this_property": ["HSE06 single point with band energies (50 atoms, 3×3×3 k-mesh, bands at 8 k-points): 46 s on 32 vCPUs (Intel Xeon).", "r²SCAN+rVV10 single point with independent-particle optics (50 atoms, 48 k-points, 183 bands, k·p interpolation between the k-points): 38 s on 16 vCPUs (AMD EPYC).", "r²SCAN+rVV10 single point with independent-particle optics (50 atoms, 48 k-points, 1 k-point for the optics, 68 empty bands): 20 s on 16 vCPUs (AMD EPYC).", "Together these used 40 vCPU-minutes."]}}